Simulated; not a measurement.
{"formula": "BaInMoF6", "space_group": "P-3", "property": "electric field gradients and quadrupole couplings", "method": {"name": "r²SCAN+U (U = 2.7 eV on Mo)", "program": "dft", "known_error": "In our tests on 74 crystals, none a known magnet or with a U, 83 quadrupole couplings lay typically 10% from the measured ones, but small ones can be far off, and in four salts with nearly degenerate d orbitals Fe's Mössbauer splittings were mostly 1.6 to 3 times too large."}, "notes": ["The gradients are for atoms at rest. Vzz is the tensor's principal value of largest size. A coupling is the size of eQVzz/h, for the isotope's tabulated quadrupole moment Q (Stone, IAEA, INDC(NDS)-0833, 2021). A site's number counts its element's sites in the structure's order.", "Spin–orbit coupling is left out, which can move the gradients at and beside In. In our tests it moved some heavy elements' by next to nothing, and Bi's in Bi₂Se₃ by over half.", "The gradients are those of the magnetic state, whose order, uneven filling of the orbitals or slight distortion can give a site a gradient or an asymmetry that the structure's symmetry forbids. Where it makes a site's atoms differ, the largest is given. An NQR line leaves out the hyperfine field of that order, which would split it.", "The remaining notes are on the crystal's structure and ground state.", "The gap in r²SCAN+U may be too narrow, but a U on Mo or W can also open a gap in a crystal that is really a metal.", "r²SCAN+U can choose the wrong magnetic order, or give one to a crystal that really has none."], "caution": "The crystal's structure or ground state is in some doubt; see the notes after the results.", "values": {"sites": {"Ba": {"Vzz_1e21_V_per_m2": 6.66, "asymmetry": 0.0, "isotope": "137Ba", "quadrupole_coupling_size_MHz": 38.0, "highest_NQR_line_MHz": 19.0}, "In1": {"Vzz_1e21_V_per_m2": 4.59, "asymmetry": 0.0, "Vzz_axis": "along c", "isotope": "115In", "quadrupole_coupling_size_MHz": 85.6, "highest_NQR_line_MHz": 14.3}, "In2": {"Vzz_1e21_V_per_m2": 2.29, "asymmetry": 0.0, "Vzz_axis": "along c", "isotope": "115In", "quadrupole_coupling_size_MHz": 42.7, "highest_NQR_line_MHz": 7.12}, "Mo": {"Vzz_1e21_V_per_m2": 2.89, "asymmetry": 0.0, "isotope": "95Mo", "quadrupole_coupling_size_MHz": 1.54, "highest_NQR_line_MHz": 0.462}, "F1": {"Vzz_1e21_V_per_m2": 7.33, "asymmetry": 0.34}, "F2": {"Vzz_1e21_V_per_m2": 6.59, "asymmetry": 0.37}}}, "structure": {"cell": {"a": 6.639, "c": 8.344}, "sites": [["Ba", "2d", "1/3", "2/3", 0.1918], ["In", "1a", 0, 0, 0], ["In", "1b", 0, 0, 0.5], ["Mo", "2d", "1/3", "2/3", 0.749], ["F", "6g", 0.0422, 0.3982, 0.6405], ["F", "6g", 0.0895, 0.6812, 0.8955]], "relaxed_in": "r²SCAN+U (U = 2.7 eV on Mo)", "starting_structure": "a calculated one from the Alexandria database"}, "ground_state": {"method": "r²SCAN+U", "program": "dft", "energy_above_hull_meV_per_atom": 111, "magnetic_order": "antiferromagnetic", "kind_of_order_is_decided_in_this_method": false}, "notes_on_the_results": {"notes": ["By Löwdin's projections, In1's p orbital along the axis of Vzz holds 0.18 electrons, and the two across it 0.22 each on average; In2's p orbital along the axis of Vzz holds 0.18 electrons, and the two across it 0.18 each on average. These counts move charge from anions to cations, so they compare only between sites with like neighbours, and to about 0.03 electron. In our tests an imbalance of under 0.2 electron followed the gradient poorly.", "The remaining notes are on the crystal's structure and ground state.", "The crystal's relaxation began in space group P-31c with 18 atoms in the primitive cell, and didn't keep that symmetry.", "The lowest calculated mixture of competing phases rests on the fitted energy of Mo, with which that metal's compounds are usually off by 0.1 eV for each of its atoms, and seldom by over 0.3. Alloys and other metal-rich compounds of Mo are left out in r²SCAN+U, and one of them might lower the mixture.", "The magnetic order is undecided, since the lowest states are too close to rank with confidence.", "The gap depends on the order: in r²SCAN+U and on the same k-points, another state, with a net moment of 3.0 μB per formula unit, has a gap that is 0.16 eV narrower."]}, "run_times": {"this_property": ["r²SCAN+U single point with electric field gradients (36 atoms, 75 k-points, spin-polarised): 64 s on 16 vCPUs (AMD EPYC).", "r²SCAN+U single point (36 atoms, 75 k-points, spin-polarised): 79 s on 16 vCPUs (AMD EPYC).", "Together these used 38 vCPU-minutes."]}}